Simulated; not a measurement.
{"formula": "LiH", "space_group": "Fm-3m", "property": "the band gap in LAK, TASK, mTASK or HLE17, semilocal stand-ins for a hybrid", "method": {"name": "a meta-GGA made for gaps, starting from the crystal as relaxed in r²SCAN", "program": "VASP 6.6.1", "settings": {"functional": "HLE17"}, "run_in": "HLE17", "in_general": "Each meta-GGA is self-consistent on the ground state's structure and magnetic order, without spin–orbit coupling. In our tests against measured gaps, mean errors for s–p semiconductors and wide-gap insulators were: TASK +0.1 and −0.5 eV, mTASK +0.4 and +0.5, LAK −0.2 and −2.4, HLE17 −0.3 and −1.7, and r²SCAN −0.6 and −2.5. All were low for oxides with empty d shells, and TASK averaged −0.7 in oxides and fluorides. VASP gives the levels, and our own scripts find the band edges. Any check in GPAW calls Libxc through a wrapper of our own for LAK and HLE17, and makes some of its PAW files afresh.", "caveats": ["HLE17's authors scaled its exchange and correlation empirically, partly to match semiconductors' measured band gaps, and this crystal may have been among those used."]}, "values": {"band_gap_in_HLE17_in_eV": 4.71, "excess_of_the_least_direct_gap_over_the_band_gap_in_HLE17_in_eV": 0}, "structure": {"cell": {"a": 4.006}, "sites": [["Li", "4a", 0, 0, 0], ["H", "4b", 0.5, 0.5, 0.5]], "relaxed_in": "r²SCAN", "starting_structure": "a measured one, of the deuterated compound, from the Crystallography Open Database"}, "notes_on_the_results": {"notes": ["Band gap in HLE17, by VASP, on the structure that r²SCAN gave: 4.71 eV, direct, at X.", "Band gap in r²SCAN itself, by our DFT code in the ground state: 3.63 eV, direct, at X."]}, "run_times": {"this_calculation": ["VASP, HLE17 ground state and band-edge search (2 atoms, 8×8×8 k-mesh): 32 s on 16 vCPUs (AMD EPYC)."]}}